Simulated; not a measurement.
{"formula": "AgSbO3", "space_group": "Fd-3m", "property": "the gap and the moments in a hybrid functional", "method": {"name": "a hybrid functional, starting from the crystal as relaxed in r²SCAN", "program": "dft", "settings": {"hybrid": "r2SCAN0"}, "run_in": "r²SCAN0", "as_run": ["The DFT code calculated the crystal as relaxed in r²SCAN, with no atom moved, in r²SCAN0, which has 25% exact exchange at every range, with the rest of exchange and correlation from r²SCAN."], "in_general": "Bands and any moments are made self-consistent in the hybrid from the ground state's magnetic order, with atoms held and without spin–orbit coupling. The less a crystal screens, the more exact exchange it needs. In our tests against 125 nonmagnetic solids' measured gaps, HSE06 was mostly nearer where PBE0 gave under 5 eV, which averaged 0.5 too wide. PBE0 was nearer above. Beyond 6.5 eV both fell short. The DFT code gives the levels and the moments, and our own scripts find the band edges among them."}, "notes": ["The DFT code calculated the crystal as relaxed in r²SCAN, with no atom moved, in r²SCAN0, which has 25% exact exchange at every range, with the rest of exchange and correlation from r²SCAN."], "values": {"band_gap_by_r²SCAN0_in_eV": 3.21}, "structure": {"origin_choice": 2, "cell": {"a": 10.285}, "sites": [["Ag", "16c", 0, 0, 0], ["Sb", "16d", 0.5, 0.5, 0.5], ["O", "48f", 0.4257, 0.125, 0.125]], "relaxed_in": "r²SCAN", "starting_structure": "a measured one from the Crystallography Open Database"}, "notes_on_the_results": {"notes": ["Band gap (r²SCAN0): 3.21 eV, indirect, from L to Γ. The least direct gap is 3.23 eV, at Γ. r²SCAN's own gap is 0.95 eV, and direct."]}, "run_times": {"this_calculation": ["r²SCAN0 single point (20 atoms, 4×4×4 k-mesh): 20 s on 16 vCPUs (AMD EPYC).", "r²SCAN0 single point with band energies (20 atoms, 4×4×4 k-mesh, bands at 1 k-point): 39 s on 16 vCPUs (AMD EPYC).", "Together these used 16 vCPU-minutes."]}}